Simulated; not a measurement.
{"formula": "Ca3GeBr2", "space_group": "Immm", "property": "refractive index and optical absorption", "method": {"name": "r²SCAN+rVV10 by independent particles, moved to HSE06's gap, without excitons, local fields, phonons or spin–orbit coupling", "program": "dft", "known_error": "In our tests on 54 crystals with direct gaps over 1.2 eV, it missed the refractive index measured below the gap by 3% on average, while Abbe numbers were about a quarter too high, and absorption near the edge was often only half the measured."}, "notes": ["Coordinates of k are in the reciprocal axes of the conventional cell."], "caution": "Some of these results are doubtful; see the notes after them.", "structure": {"cell": {"a": 4.353, "b": 5.88, "c": 13.346}, "sites": [["Ca", "2a", 0, 0, 0], ["Ca", "4i", 0, 0, 0.3592], ["Ge", "2d", 0.5, 0, 0.5], ["Br", "4j", 0.5, 0, 0.181]], "relaxed_in": "r²SCAN+rVV10", "starting_structure": "a calculated one, made by putting other elements into a structure from the Materials Project or the Crystallography Open Database and relaxing it with the learned potential PET-OMat"}, "values": {"refractive_index_at_long_wavelengths": 2.8, "electronic_permittivity": 7.82, "refractive_index_at_589_nm": 3.05, "refractive_index_at_589_nm_by_polarisation": {"along a": 2.65, "along b": 3.3, "along c": 3.26}, "birefringence_at_long_wavelengths": 0.336, "birefringence_at_589_nm": 0.647, "abbe_number": null, "onset_of_direct_absorption_at_1_per_μm_eV": 0.79, "onset_above_band_gap_eV": 0.19, "onset_of_direct_absorption_at_10_per_μm_eV": 1.68, "direct_absorption_at_589_nm_per_μm": 16, "efficiency_of_an_ideal_solar_cell_0.5_μm_thick_by_direct_absorption_percent": 16.6}, "ground_state": {"method": "r²SCAN+rVV10", "program": "dft", "energy_above_hull_meV_per_atom": 18, "magnetic_order": "none"}, "notes_on_the_results": {"notes": ["Every transition is moved up by 0.32 eV, which makes the least direct gap 0.77 eV, as in HSE06. The band gap in HSE06 is 0.61 eV, and without phonons nothing is absorbed between the two.", "The transition across r²SCAN+rVV10's least direct gap, at the zone-boundary point k = (0, 0, 1), is weak: its Kane energy 2|p|²/m is 0.54 eV, as a mean over polarisations (1.6 along a, 0.00 along b and 0.00 along c). The first transition at that point whose mean Kane energy is 1 eV or more lies 2.33 eV higher.", "Some polarisation reaches 1 per μm at 0.77 eV, and at 1.45 eV all of them do, a spread of 0.68 eV. By axis, it is first reached at 0.77 eV along a, 1.26 eV along b and 1.45 eV along c.", "Up to 8 eV, the mean ε₂, smoothed by 0.1 eV, has peaks of 8.1 at 2.8 eV and 4.5 at 5.4 eV.", "Light of 589 nm lies above the direct gap, so the index there is the real part of a complex one, which we haven't tested and which can change fast with the wavelength. The mean index rises by 0.0336 from 656 to 486 nm, for an Abbe number of 61.0, which doesn't count, since the crystal absorbs at or near those wavelengths.", "Sunlight (AM1.5G) offers 62.0 mA/cm² above the band gap of 0.61 eV, of which a film 500 nm thick on a mirror, with no reflection at its front, absorbs 54.1 by direct transitions. With only the radiative loss of a perfect absorber with that gap, a film's efficiency would be 16.6%.", "Where absorption is strong near so narrow a direct gap, a small error in that gap changes the index greatly, even at long wavelengths. So the index, the permittivity and any birefringence may be far off.", "The onsets share the error of HSE06's gap. In our tests on 27 semiconductors to which it gave under 1 eV, HSE06 missed the measured gap by 0.2 eV on average.", "The remaining notes are on the crystal's structure and ground state.", "In r²SCAN+rVV10, a gap as narrow as this crystal's is often half the real one, or less."]}, "run_times": {"this_property": ["HSE06 single point with band energies, 2 runs (6 atoms, 135 k-points, bands at 4 k-points): 21 to 31 s each on 16 vCPUs (Intel Xeon).", "r²SCAN+rVV10 single point with independent-particle optics (6 atoms, 200 k-points, 100-point k-mesh for the optics, 75 bands, k·p interpolation between the k-points): 33 s on 4 vCPUs (Intel Xeon).", "r²SCAN+rVV10 single point with independent-particle optics (6 atoms, 200 k-points, 1 k-point for the optics, 24 empty bands): 18 s on 4 vCPUs (Intel Xeon).", "Together these used 17 vCPU-minutes."]}}